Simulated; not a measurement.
{"formula": "Ni4As3Se5", "space_group": "R3", "property": "orbital make-up of the electronic states", "method": {"name": "r²SCAN, with Löwdin's projections of the states", "program": "our DFT code", "known_error": "In our tests on 61 crystals, our DFT code and VASP agreed within 0.05 eV on a centre and 1 point on a share nine times in ten, but another choice of orbitals often changes a share by 10 to 60% of itself, and typically moves a centre by 0.1 eV, or by 0.3 for an early metal's d and 0.7 for a metal's p."}, "notes": ["Our DFT code projects the states on free atoms' orbitals, made orthogonal by Löwdin's method, and our own script averages over energy, so counts and shares are approximate.", "A shell's centre is the mean energy of the middle 80% of its filled states, over all its element's atoms, and its marks are the means around their 10% and 90% points. Its count includes its share of the bonds, so a formally empty shell has one too.", "Energies are from the Fermi level, and states are counted down to −12 eV, or −17 for As 4s, As 4p and Se 4p. A shell may have gaps between its marks, so its centre is a mean and needn't be a level. Weight in a distant band can pull a mark far out, and the centre too.", "Densities of states are of both spins, and are converged to about 5%, except beside narrow peaks and in dips. Those at the Fermi level are averaged over about 0.1 eV, so beside a steep edge they take in its tail.", "The rest of the states lies in shells that aren't named, such as most elements' outer s, or in no orbital, as between the atoms. Most metals' empty p shells aren't projected on, so their neighbours' counts and shares take in part of that weight.", "These states are calculated without spin–orbit coupling, which would split Se 4p."], "structure": {"cell": {"a": 8.341, "c": 10.143}, "sites": [["Ni", "3a", 0, 0, 0], ["Ni", "9b", 0.0004, 0.4958, 0.9956], ["As", "9b", 0.0893, 0.4167, 0.7891], ["Se", "3a", 0, 0, 0.376], ["Se", "3a", 0, 0, 0.615], ["Se", "9b", 0.0089, 0.7555, 0.8695]], "relaxed_in": "r²SCAN", "starting_structure": "a calculated one, made by putting other elements into a structure from the Materials Project or the Crystallography Open Database and relaxing it with the learned potential PET-OMat"}, "values": {"filled_shells": {"Ni 3d": {"electrons_per_atom": 8.7, "centre_eV": -2.54, "lower_mark_eV": -4.2, "upper_mark_eV": -1.4}, "As 4s": {"electrons_per_atom": 1.8, "centre_eV": -11.07, "lower_mark_eV": -13.9, "upper_mark_eV": -5.6}, "As 4p": {"electrons_per_atom": 3.4, "centre_eV": -3.89, "lower_mark_eV": -7.9, "upper_mark_eV": -1.4}, "Se 4p": {"electrons_per_atom": 4.4, "centre_eV": -4.34, "lower_mark_eV": -7.3, "upper_mark_eV": -1.5}}, "states_at_the_fermi_level_per_eV_per_atom": 0.4, "mean_states_per_eV_per_atom_in_ranges_from_the_fermi_level": {"−1.5 to 0 eV": 0.34, "−0.3 to 0 eV": 0.48, "0 to 0.3 eV": 0.38, "0 to 1.5 eV": 0.5}, "shares_at_the_fermi_level_percent": {"Ni 3d": 48, "Se 4p": 28, "As 4p": 15, "As 4s": 4, "the rest": 5}, "states_at_the_fermi_level_per_eV_per_atom_of_its_element": {"Ni 3d": 0.58, "As 4s": 0.064, "As 4p": 0.24, "Se 4p": 0.27}}, "ground_state": {"method": "r²SCAN", "program": "our DFT code", "energy_above_hull_meV_per_atom": 21, "magnetic_order": "ferrimagnetic", "kind_of_order_is_decided_in_this_method": false}, "notes_on_the_results": {"notes": ["Within 1.5 eV of the Fermi level the density of states, per eV and atom and averaged over about 0.1 eV, is highest (0.64) at +1.05 eV. Within 1.5 eV of the Fermi level it is lowest (0.060) at −1.15 eV.", "The remaining notes are on the crystal's structure and ground state.", "The magnetic order is undecided, since most of the net moment is that of Ni spins, alone or in chains or layers, on which the other spins' couplings largely cancel, and no order was obtained that differs only in that these alternate. Only some starts reach its moments, and DFT often gives such a metal moments that the real one lacks, so this one's may not be real."]}, "run_times": {"this_property": ["Our DFT code, r²SCAN single point with density of states (12 atoms, 6×6×6 k-mesh, 11×11×11 k-mesh for the density of states, spin-polarised): 7.9 min on 16 vCPUs (AMD EPYC)."]}}